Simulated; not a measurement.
{"formula": "CdP2", "space_group": "I4_122", "property": "point defect", "of": {"defect": "Si on P's site"}, "method": {"name": "DD-RSH-CAM supercell at one k-point, with the atoms held where r²SCAN left them after a search in PBEsol, and corrected for its size", "program": "VASP 6.6.1, with our DFT code for the band gap and the permittivities, and pydefect 0.10.1 for the correction", "known_error": "Four deep acceptors' levels were 0.4 to 1.2 eV deeper than measured."}, "notes": ["Charges from +3 to −1 were calculated, in a supercell of 48 atoms whose images lie 11.0 Å apart. There, at one mean-value k-point, away from Γ, VASP relaxed 17 defect structures with PBEsol, and then, with r²SCAN, the best at each charge that the defect held. A relaxation stops, often at its first step in the second functional, once it is predicted to gain under 4 meV more in the first or 8 meV in the second, and that gain is counted. One that runs out of steps may have up to 50 meV left. The size correction (after Kumagai and Oba) uses a static permittivity of 12.7 to 14.9 by axis.", "Only the nearest neighbours are listed, so longer bonds may be left out."], "caution": "Some of these results are doubtful; see the notes after them.", "structure": {"cell": {"a": 7.75, "c": 4.481}, "sites": [["Cd", "4a", 0, 0, 0], ["P", "8f", 0.4234, 0.25, 0.125]], "relaxed_in": "r²SCAN", "starting_structure": "a calculated one from the Alexandria database"}, "values": {"host_band_gap_eV": 1.45, "stable_charges": [1, 0, -1], "transition_levels": [{"charges": "+1/0", "above_valence_band_eV": null, "below_conduction_band_eV": null}, {"charges": "0/-1", "above_valence_band_eV": null, "below_conduction_band_eV": null}]}, "ground_state": {"method": "r²SCAN", "program": "our DFT code", "energy_above_hull_meV_per_atom": 20, "magnetic_order": "none"}, "notes_on_the_results": {"notes": ["VASP then ran DD-RSH-CAM on five of the defect's structures and on the perfect cell, with the atoms held. Those are the states that were stable in r²SCAN or might become so, and the hybrid hasn't tested any other charge. The valence-band top is the perfect cell's highest level, moved by r²SCAN's step from its k-point to the true top, and the gap of 1.4 eV is DD-RSH-CAM's by our DFT code. DD-RSH-CAM's share of exact exchange falls from 100% at short range to 10% at long range, which is the inverse of the crystal's electronic permittivity, and is half way between at 0.4 Å.", "A carrier is widely spread in the hybrid. In so small a cell its exchange with itself and the size correction then make its level too deep, so that isn't settled. In our tests such acceptors came out 0.15 to 0.35 eV deeper than measured.", "As the Fermi level rises through the gap, the defect's charge goes from +1 to 0, then −1. (+1/0) isn't settled, and came out 0.20 eV above the valence-band top and 1.25 eV below the conduction-band bottom. (0/−1) isn't settled, and came out 0.34 eV above the valence-band top and 1.10 eV below the conduction-band bottom.", "Counting from the valence-band top, the study from r²SCAN's energies, in HSE06's gap of 1.4 eV, has (+1/−1) at 0.19 eV. That puts (+1/−1) 1.18 eV below HSE06's conduction-band bottom.", "At a charge of −1, it has 2 P at 2.27 Å and 2 Cd at 2.55 Å, where P had 2 P at 2.21 Å and 2 Cd at 2.63 Å. At a charge of 0, with one unpaired electron, it has 2 P at 2.26 Å and 2 Cd at 2.60 Å, where P had 2 P at 2.21 Å and 2 Cd at 2.63 Å. At a charge of +1, it has 2 P at 2.20 Å and 1 Cd at 2.51 Å, where P had 2 P at 2.21 Å and 2 Cd at 2.63 Å (of which 1 Cd is now 3.58 Å away), and lies 0.7 Å off the site.", "At a charge of 0 a carrier has a wide orbital, which in so small a cell gains up to 0.18 eV too much by exchange with itself, so it may be bound that much less.", "The remaining notes are on the crystal's structure and ground state.", "The crystal lies 20 meV per atom above another structure of this formula, one from the Materials Project in space group P4_12_12.", "At its size, the gap in r²SCAN is typically 20 to 40% too narrow, by our tests, and can be under half the real one."]}, "run_times": {"this_property": ["Our DFT code, r²SCAN DFPT permittivity and Born charges with their ground state (6 atoms, 108 k-points, 9×9×9 k-mesh for the density and further k-points of its own for the field's response): 62 s on 4 vCPUs (AMD EPYC).", "Our DFT code, RPA@r²SCAN dielectric matrix at one q-point with its ground state (6 atoms, 3 k-points, 1,208 empty bands, 150 eV screening cutoff): 15 s on 16 vCPUs (AMD EPYC).", "Our DFT code, DD-RSH-CAM single point (6 atoms, 6×6×6 k-mesh): 45 s on 16 vCPUs (AMD EPYC).", "Our DFT code, DD-RSH-CAM's screened stand-in single point with band energies (6 atoms, 6×6×6 k-mesh, bands at 1 k-point): 61 s on 16 vCPUs (AMD EPYC).", "Our DFT code, r²SCAN single point (6 atoms, 81 k-points): 5 s on 4 vCPUs (AMD EPYC).", "Our DFT code, HSE06 single point with band energies (6 atoms, 6×6×6 k-mesh, bands at 1 k-point): 45 s on 16 vCPUs (AMD EPYC).", "Our DFT code, r²SCAN single point with band energies (6 atoms, 192 k-points, bands at 4 k-points): 8 s on 4 vCPUs (AMD EPYC).", "Our DFT code, r²SCAN DFPT Γ-point phonons, permittivity and Born charges with their ground state (6 atoms, 108 k-points, 9×9×9 k-mesh for the density and further k-points of its own for the field's response): 92 s on 4 vCPUs (AMD EPYC).", "pydefect, finite-size charge corrections, 22 runs: 2 to 3 s each on 4 vCPUs (AMD EPYC), summing to 55 s.", "Its runs, timed or not, include those on the perfect crystal, and the semilocal search for the defect's structures."]}}